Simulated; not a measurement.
{"formula": "PbS", "space_group": "P6_3mc", "property": "phonon spectrum", "method": {"name": "harmonic phonons by finite displacements in r²SCAN+rVV10", "program": "The DFT code for the forces and phonopy 4.13 for the interpolation, with our own scripts for the force constants and sums", "known_error": "In our tests of r²SCAN on insulators without moments, the highest optical frequency at Γ, without any longitudinal shift, was typically 1.3% from the measured one (91 crystals) and the entropy at 298 K 1.2% (62), with nine in ten within about 6 and 4%, but one soft polar mode was 30% too low."}, "notes": ["The force constants are from frozen waves at 8 distinct wavevectors, on a superlattice that is at least 14 Å across.", "The LO–TO splitting is from Born charges and ε∞ found by perturbation theory with r²SCAN.", "The sums over the modes are given whether or not the crystal survives to each temperature, and leave out anharmonicity and thermal expansion.", "An instability between the calculated wavevectors could be missed, as could a weak one to a uniform strain.", "The Debye temperature is that of a Debye spectrum with the same mean frequency, and can lie far from the usual one, which rests on the sound waves.", "The dispersion's lines are in the reciprocal axes of the conventional cell, and run from Γ up to the wave that doubles the primitive cell. A point with * is interpolated, which is least sure for the lowest branches, and can make a real mode imaginary. At ζ = 0 the longitudinal modes have their shift for that direction.", "The vibrations are calculated without spin–orbit coupling, which can shift them with such heavy atoms.", "The remaining notes are on the crystal's structure and ground state.", "The ground state's two gaps alone don't show whether spin–orbit coupling has inverted the bands.", "Without spin–orbit coupling, the gap in r²SCAN+rVV10 of a compound of Pb, Bi or Po can be far wider than the real one, as it is in PbTe and Bi₂Te₃.", "With spin–orbit coupling a gap in r²SCAN+rVV10 is usually too narrow, unless the bands are inverted, so it needn't be nearer the real one than the gap without."], "structure": {"cell": {"a": 4.085, "c": 7.473}, "sites": [["Pb", "2a", 0, 0, 0], ["S", "2b", "1/3", "2/3", 0.2136]], "relaxed_in": "r²SCAN+rVV10", "starting_structure": "a calculated one from the Open Quantum Materials Database"}, "values": {"has_imaginary_modes": false, "highest_frequency_cm-1": 250, "optical_frequencies_at_gamma_cm-1": [32, 32, 110, 118, 128, 128, 185, 185, 248], "frequencies_at_zone_boundary_cm-1": {"M": [14, 38, 46, 47, 73, 82, 94, 108, 130, 189, 217, 231], "A": [28, 28, 28, 28, 76, 76, 161, 161, 161, 161, 250, 250], "L": [43, 43, 56, 56, 75, 75, 159, 159, 172, 172, 205, 205]}, "dispersion_cm-1": {"(ζ, 0, 0)": {"ζ = 0": [0, 0, 0, 32, 32, 110, 118, 128, 185, 185, 232, 248], "ζ = 1/8*": [18, 21, 32, 35, 39, 105, 134, 134, 175, 184, 231, 241], "ζ = 1/4*": [28, 29, 41, 50, 62, 90, 140, 149, 160, 182, 211, 236], "ζ = 3/8*": [28, 36, 45, 58, 66, 89, 115, 123, 142, 186, 208, 235], "ζ = 1/2": [14, 38, 46, 47, 73, 82, 94, 108, 130, 189, 217, 231]}, "(ζ, ζ, 0)": {"ζ = 0": [0, 0, 0, 32, 32, 110, 118, 128, 185, 185, 232, 248], "ζ = 1/6": [29, 39, 44, 52, 68, 85, 134, 148, 169, 181, 205, 232], "ζ = 1/4*": [31, 52, 56, 61, 73, 79, 119, 140, 174, 176, 188, 229], "ζ = 1/3": [32, 59, 59, 70, 72, 72, 117, 157, 157, 185, 185, 222], "ζ = 1/2": [14, 38, 46, 47, 73, 82, 94, 108, 130, 189, 217, 231]}, "(0, 0, ζ)": {"ζ = 0": [0, 0, 0, 32, 32, 110, 128, 128, 185, 185, 246, 248], "ζ = 1/8*": [10, 10, 21, 32, 32, 108, 131, 131, 184, 184, 246, 249], "ζ = 1/4*": [19, 19, 32, 32, 41, 101, 139, 139, 179, 179, 248, 249], "ζ = 3/8*": [25, 25, 30, 30, 60, 90, 149, 149, 171, 171, 249, 250], "ζ = 1/2": [28, 28, 28, 28, 76, 76, 161, 161, 161, 161, 250, 250]}}, "density_of_states": {"bin_width_cm-1": 20, "percent_of_modes": [0, 11, 20, 13, 5, 4, 8, 8, 8, 6, 7, 7, 1]}, "mean_frequency_cm-1": 114, "mean_frequency_by_element_cm-1": {"Pb": 62, "S": 166}, "debye_temperature_of_the_mean_frequency_K": 218, "widest_gap_cm-1": 0, "zero_point_energy_meV_per_atom": 21.2, "vibrational_free_energy_meV_per_atom": {"50 K": 19, "100 K": 11, "200 K": -19, "298 K": -60, "600 K": -232, "1000 K": -519}, "vibrational_entropy_J_per_K_mol_atoms": {"50 K": 9.6, "100 K": 20.8, "200 K": 35.8, "298 K": 45.3, "600 K": 62.4, "1000 K": 75.1}, "isochoric_heat_capacity_J_per_K_mol_atoms": {"50 K": 12.7, "100 K": 19.4, "200 K": 23.2, "298 K": 24.1, "600 K": 24.7, "1000 K": 24.9}, "isochoric_specific_heat_at_298_K_J_per_g_K": 0.202, "mean_on_site_force_constant_N_per_m": {"Pb": 60, "S": 57}, "rms_displacement_along_one_axis_at_298_K_Å": {"Pb": 0.126, "S": 0.126}, "rms_displacement_along_one_axis_at_0_K_Å": {"Pb": 0.04, "S": 0.061}, "rms_displacement_by_axis_at_298_K_Å": {"Pb": {"c": 0.124, "perpendicular to c": 0.128}, "S": {"c": 0.133, "perpendicular to c": 0.123}}}, "measured": ["Measured on PbS (NaCl type, Fm-3m): Debye temperature 225 K (calorimetric).", "Measured on PbS (Fm-3m): Debye temperature 229 K (from elastic constants).", "Measured on PbS (Fm-3m): Debye temperature 228 K.", "Measured on PbS (Fm-3m): heat capacity 50.2 J/(mol K) (273 K).", "Measured on PbS (Fm-3m): heat capacity 49.5 J/(mol K), or 24.75 J/(K·mol of atoms) (298.15 K, evaluated compilation).", "Measured on PbS (Fm-3m): heat capacity 49.4 J/(mol K).", "Measured on PbS (Fm-3m): highest zone-centre phonon 65.04 cm⁻¹ (300 K, zone-centre TO phonon).", "Measured on PbS (Fm-3m): highest zone-centre phonon 65 cm⁻¹ (at 300 K).", "Measured on PbS (Fm-3m): standard entropy 91.2 J/(mol K) (298.15 K, evaluated compilation).", "Measured on PbS (cubic, Fm-3m): standard entropy 91.3 J/(mol K) (298 K)."], "ground_state": {"method": "r²SCAN+rVV10", "program": "dft", "energy_above_hull_meV_per_atom": 65, "magnetic_order": "none"}, "notes_on_the_results": {"notes": ["The optical frequencies at Γ are without the shift of the longitudinal modes, which takes none above the highest.", "The zone's boundary is listed only where a wave doubles the cell. The softest mode there has 66% of its kinetic energy on Pb and 34% on S, and moves the atoms mostly along c. S moves furthest.", "The spectrum has no gap wider than 6 cm⁻¹.", "The remaining notes are on the crystal's structure and ground state.", "The crystal lies 65 meV per atom above another structure of this formula, a measured one (COD 9013402) in space group Fm-3m."]}, "run_times": {"this_property": ["r²SCAN+rVV10 single point (4 atoms, 648 k-points): 17 s on 4 vCPUs (Intel Xeon).", "r²SCAN+rVV10 single point, 25 runs: from 12 s (4 atoms, 648 k-points) to 2.1 min (24 atoms, 108 k-points) on 16 vCPUs, summing to 17 min.", "r²SCAN DFPT permittivity and Born charges with their ground state (4 atoms, 320 k-points, 800-point k-mesh for the density and further k-points of its own for the field's response): 60 s on 4 vCPUs (Intel Xeon).", "phonopy, phonon spectrum and thermal properties from given force constants (4 atoms): 2 s on 4 vCPUs (AMD EPYC).", "phonopy, phonon density of states from given force constants (4 atoms): 2 s on 4 vCPUs (AMD EPYC).", "phonopy, phonon dispersion from given force constants (4 atoms): 2 s on 4 vCPUs (AMD EPYC).", "Together these used 4.5 vCPU-hours."]}}